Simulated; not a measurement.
{"formula": "Ca6Al7O16F", "space_group": "I-42d", "property": "electric field gradients and quadrupole couplings", "method": {"name": "r²SCAN", "program": "dft", "known_error": "In our tests on 74 crystals, 83 quadrupole couplings of various elements lay typically 10% from the measured ones, and within 25% four times in five, though small ones can be far off."}, "notes": ["The gradients are for atoms at rest. Vzz is the tensor's principal value of largest size. A coupling is the size of eQVzz/h, for the isotope's tabulated quadrupole moment Q (Stone, IAEA, INDC(NDS)-0833, 2021). A site's number counts its element's sites in the structure's order.", "The remaining notes are on the crystal's structure and ground state.", "The gap in r²SCAN is typically 20 to 30% too narrow, by our tests."], "caution": "Some of these results are doubtful; see the notes after them.", "structure": {"cell": {"a": 12.034, "c": 11.802}, "sites": [["Ca", "8c", 0, 0, 0.3058], ["Ca", "8d", 0.1108, 0.25, 0.125], ["Ca", "8d", 0.637, 0.25, 0.125], ["Al", "4a", 0, 0, 0], ["Al", "8d", 0.3738, 0.25, 0.125], ["Al", "16e", 0.0179, 0.728, 0.393], ["O", "16e", 0.0353, 0.1905, 0.7226], ["O", "16e", 0.0606, 0.6006, 0.3357], ["O", "16e", 0.0687, 0.1892, 0.312], ["O", "16e", 0.1501, 0.7159, 0.8196], ["F", "4b", 0, 0, 0.5]], "relaxed_in": "r²SCAN", "starting_structure": "a calculated one from the Materials Project"}, "values": {"sites": {"Ca1": {"Vzz_1e21_V_per_m2": -3.14, "asymmetry": 0.94, "isotope": "43Ca", "quadrupole_coupling_size_MHz": 3.1, "highest_NQR_line_MHz": 0.6}, "Ca2": {"Vzz_1e21_V_per_m2": 5.86, "asymmetry": 0.74, "isotope": "43Ca", "quadrupole_coupling_size_MHz": 5.78, "highest_NQR_line_MHz": 1.17}, "Ca3": {"Vzz_1e21_V_per_m2": 5.03, "asymmetry": 0.93, "isotope": "43Ca", "quadrupole_coupling_size_MHz": 4.97, "highest_NQR_line_MHz": 0.966}, "Al1": {"Vzz_1e21_V_per_m2": -0.138, "asymmetry": 0.0, "Vzz_axis": "along c", "isotope": "27Al", "quadrupole_coupling_size_MHz": 0.49, "highest_NQR_line_MHz": 0.147}, "Al2": {"Vzz_1e21_V_per_m2": -1.12, "asymmetry": 0.77, "Vzz_axis": "at right angles to c", "isotope": "27Al", "quadrupole_coupling_size_MHz": 3.98, "highest_NQR_line_MHz": 1.09}, "Al3": {"Vzz_1e21_V_per_m2": -2.47, "asymmetry": 0.36, "Vzz_axis": "towards a neighbouring O", "isotope": "27Al", "quadrupole_coupling_size_MHz": 8.77, "highest_NQR_line_MHz": 2.57}, "O1": {"Vzz_1e21_V_per_m2": 2.16, "asymmetry": 0.41, "isotope": "17O", "quadrupole_coupling_size_MHz": 1.34, "highest_NQR_line_MHz": 0.39}, "O2": {"Vzz_1e21_V_per_m2": 2.25, "asymmetry": 0.11, "isotope": "17O", "quadrupole_coupling_size_MHz": 1.39, "highest_NQR_line_MHz": 0.417}, "O3": {"Vzz_1e21_V_per_m2": -0.93, "asymmetry": 0.92, "isotope": "17O", "quadrupole_coupling_size_MHz": 0.573, "highest_NQR_line_MHz": 0.154}, "O4": {"Vzz_1e21_V_per_m2": 2.91, "asymmetry": 0.46, "isotope": "17O", "quadrupole_coupling_size_MHz": 1.8, "highest_NQR_line_MHz": 0.52}, "F": {"Vzz_1e21_V_per_m2": 2.61, "asymmetry": 0.0}}}, "ground_state": {"method": "r²SCAN", "program": "dft", "energy_above_hull_meV_per_atom": 0, "magnetic_order": "none"}, "notes_on_the_results": {"notes": ["By Löwdin's projections, Al1's p orbital along the axis of Vzz holds 0.43 electrons, and the two across it 0.40 each on average; Al2's p orbital along the axis of Vzz holds 0.43 electrons, and the two across it 0.40 each on average; Al3's p orbital along the axis of Vzz holds 0.44 electrons, and the two across it 0.40 each on average. These counts move charge from anions to cations, so they compare only between sites with like neighbours, and to about 0.03 electron. In our tests an imbalance of under 0.2 electron followed the gradient poorly.", "Where the asymmetry is near 1, Vzz's sign and axis say little."]}, "run_times": {"this_property": ["r²SCAN single point with electric field gradients (60 atoms, 45 k-points): 19 s on 16 vCPUs (AMD EPYC).", "r²SCAN single point (60 atoms, 45 k-points): 33 s on 16 vCPUs (AMD EPYC).", "Together these used 14 vCPU-minutes."]}}